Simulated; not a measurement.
{"material": "amorphous Sb₃₂Se₆₈", "family": "selector and phase-change alloys", "design": {"base": "Se", "second": "Sb", "second_percent": 32, "third": null, "third_percent": 0, "fourth": null, "fourth_percent": 0}, "nominal_atomic_percent": {"Sb": 32.0, "Se": 68.0}, "method": "One cell of this glass. A learned potential (a NEP) made a melt of about 100 atoms at 1400 K. The DFT code then cooled it on r²SCAN+rVV10's own forces, from 1200 to 300 K at 14 K/ps under 0.3 GPa, at Γ, with large-core PAW datasets, a cutoff of 300 eV, a smearing of 0.15 eV, steps of 10 fs and a loose convergence of the electrons. It then relaxed the atoms and the volume at 0 K, with its usual datasets. One cell's values scatter about the glass's. The load was chosen to bring six trial glasses near their measured densities when a learned potential cooled them. So fast a quench leaves more disorder than a real glass has, and the composition may really crystallise or unmix. The DFT code calculated the cells in r²SCAN+rVV10 at Γ, without spin. A cell counts as relaxed if no force is over 0.15 eV/Å. A learned potential proposes how the ions follow a strain or a field, and directions in which it slides are pinned. That can leave one cell's modulus a fifth too high. The moduli are Voigt's averages, an upper bound. Neighbours are counted within 0.4 Å of the sum of their covalent radii but not across four-membered rings, and their means are over the atoms. The mean bond length averages each kind of bond's median. The formation energy is from the elements' crystals, in the same build and at the same cutoff but on their own k-meshes, with no correction. The electrons' responses are plain r²SCAN's. ε∞ and the Born charges are by perturbation theory, on a shifted 2×2×2 mesh. The spectrum is the DFT code's, of independent electrons on a 2×2×2 mesh, with the empty bands raised by HSE06's shift. Tauc's line is fitted where α is 100,000 to 400,000 per cm. The index is at 1550 nm, from that spectrum alone. The index leaves out the defects' absorption, below the Tauc gap or under 0.25 eV in r²SCAN. From that cut up to the foot of the range of Tauc's fit, or to 0.2 eV above the cut if that is higher, ε₂ is capped by a curve of Tauc's form, (1 − cut/E)², which is scaled to meet the spectrum there, so that ε₂ falls to zero with no step. That shape is a choice. The cut, and the share of ε₂ that the cap keeps, are the whole glass's. A nearly gapless cell's index can be a fifth from the others'. In plain r²SCAN this cell's gap is 1.23 eV at Γ, but 1.08 eV on the spectrum's mesh, so a gap at Γ overstates its band gap.", "check_against_measurements": "None of these values has been checked against measurements.", "atoms_in_the_cell": {"Sb": 32, "Se": 68}, "density_g_per_cm3": 4.924, "youngs_modulus_gpa": null, "mean_coordination": 2.38, "mean_bond_length_angstrom": 2.585, "formation_energy_ev_per_atom": -0.129, "static_dielectric_constant": 18.673, "refractive_index": 3.079, "tauc_gap_ev": 1.489, "bulk_modulus_gpa": null, "shear_modulus_gpa": null, "electronic_dielectric_constant": 9.525, "hse06_gap_between_levels_at_gamma_ev": 1.642, "failures": [], "structure_relaxed_by_dft": {"cubic_cell_side_angstrom": 14.62, "positions_angstrom": {"Sb": [[0.723, 13.515, 8.686], [6.318, 13.768, 14.415], [11.977, 10.494, 12.636], [12.243, 2.043, 5.172], [14.382, 8.839, 10.431], [10.625, 5.414, 4.747], [2.679, 6.558, 9.806], [12.007, 0.479, 0.91], [13.836, 8.061, 6.557], [11.925, 2.937, 9.921], [1.195, 8.135, 3.046], [8.749, 0.558, 4.714], [0.518, 5.445, 12.873], [8.063, 3.963, 9.5], [5.858, 8.629, 9.321], [9.607, 11.662, 1.88], [12.008, 14.215, 8.34], [8.039, 4.677, 1.747], [4.717, 13.275, 8.857], [4.308, 4.812, 12.814], [10.268, 9.249, 8.61], [5.2, 0.181, 5.134], [12.703, 5.022, 1.511], [4.67, 3.23, 7.617], [10.207, 3.121, 13.384], [3.564, 11.922, 12.436], [11.547, 11.663, 5.435], [2.585, 1.672, 14.245], [8.273, 7.196, 12.032], [3.114, 5.32, 4.367], [9.257, 13.141, 13.08], [6.713, 8.493, 2.154]], "Se": [[10.119, 1.833, 6.614], [13.164, 4.238, 6.439], [6.538, 6.374, 0.453], [8.201, 9.834, 7.087], [7.035, 1.692, 14.426], [12.022, 8.19, 11.323], [5.944, 8.357, 11.888], [8.659, 7.197, 9.437], [13.808, 10.058, 8.196], [6.863, 10.931, 4.271], [2.263, 4.492, 14.615], [10.294, 12.326, 7.637], [3.74, 12.462, 2.88], [10.242, 5.376, 0.27], [3.676, 13.654, 14.491], [0.201, 1.52, 8.363], [9.157, 1.198, 0.972], [3.514, 7.901, 4.234], [2.17, 10.993, 2.027], [12.653, 2.45, 13.951], [9.936, 10.13, 3.936], [0.103, 6.452, 9.442], [13.733, 10.58, 1.094], [0.043, 13.751, 3.245], [7.327, 12.766, 2.858], [5.618, 10.159, 0.491], [7.39, 4.723, 11.933], [11.924, 13.451, 13.552], [6.309, 5.202, 8.061], [3.441, 0.051, 7.05], [11.407, 4.782, 11.619], [3.371, 11.208, 7.957], [7.184, 10.824, 8.98], [8.23, 6.136, 3.84], [0.57, 5.744, 3.986], [1.096, 0.995, 4.53], [11.162, 8.191, 6.372], [3.515, 9.941, 9.922], [7.274, 13.966, 6.498], [6.55, 13.125, 11.953], [10.906, 13.808, 4.017], [14.482, 2.759, 10.34], [2.687, 4.812, 6.903], [11.711, 4.872, 8.167], [8.541, 9.589, 0.615], [13.357, 13.022, 10.259], [3.311, 9.739, 0.266], [5.701, 2.753, 5.267], [2.993, 13.921, 10.74], [0.018, 14.519, 1.085], [3.777, 1.958, 1.927], [1.701, 2.537, 2.965], [10.041, 0.227, 11.224], [0.919, 11.777, 12.525], [13.775, 13.613, 6.475], [10.846, 3.244, 3.237], [6.747, 1.739, 10.032], [2.308, 7.323, 12.345], [9.563, 10.856, 11.852], [3.049, 4.115, 10.622], [0.435, 9.903, 13.92], [14.576, 9.723, 4.726], [8.503, 0.288, 9.438], [13.822, 6.864, 14.589], [4.691, 2.176, 12.849], [4.578, 11.477, 4.84], [11.977, 6.941, 3.112], [11.538, 9.666, 0.514]]}}, "notes_on_the_results": {"why_null": "Values of youngs_modulus_gpa, bulk_modulus_gpa and shear_modulus_gpa that aren't known to be sound are left out."}, "run_times": ["melt and quench on a learned NEP in LAMMPS, and an anneal on PET-MAD-S 1.6, of which only 4 hot melts are used here, 6 runs (100 atoms): 782 to 1,170 s each on 4 vCPUs (AMD EPYC, Intel Xeon).", "r²SCAN+rVV10 dynamics in the DFT code, for one of a quench's four stages, 16 runs (100 atoms): 2,436 to 10,762 s each on 16 vCPUs (AMD EPYC, Intel Xeon).", "r²SCAN+rVV10 relaxation, 4 runs (100 atoms): 344 to 625 s each on 8 vCPUs (Intel Xeon).", "r²SCAN+rVV10 elastic constants in the DFT code, with the ions' moves proposed by the learned potential PET-MAD-S 1.6, 4 runs (100 atoms): 198 to 480 s each on 16 vCPUs (AMD EPYC, Intel Xeon).", "r²SCAN optical spectrum and HSE06 levels in the DFT code, 4 runs (100 atoms): 107 to 458 s each on 16 vCPUs (AMD EPYC, Intel Xeon).", "r²SCAN response to a field in the DFT code, 4 runs (100 atoms): 529 to 1,059 s each on 16 vCPUs (Intel Xeon).", "r²SCAN+rVV10 force constants in the DFT code, along moves proposed by the learned potential PET-MAD-S 1.6, 4 runs (100 atoms): 186 to 278 s each on 16 vCPUs (AMD EPYC, Intel Xeon)."]}